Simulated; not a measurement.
{"formula": "ZnIn2F4", "space_group": "P2_1/m", "property": "relaxed structure and formation energy", "method": {"name": "r²SCAN+rVV10", "program": "dft", "known_error": "On layered crystals in our tests, it missed measured formation enthalpies by 0.08 eV per atom and volumes by 1.9% on average; but in 131 F-rich crystals, r²SCAN+rVV10, mostly without a U, made every volume smaller than the measured one, by 6% on average. Its competing phases and elements may have used one too. Put on one zero, their energies agreed within 0.13 meV per atom in nine of ten, but about one magnetic run in fifty ended in another state."}, "notes": ["The hull is built from a list of measured and predicted phases of these elements, in the same method. Most of those were relaxed by a learned potential and then loosely by DFT, which in a few left the potential's cell as it was.", "A label such as In1 counts that element's sites, in the structure's order.", "The formation energy is relative to hcp Zn, fcc In and F₂ molecules.", "Our list of phases has no other structure of this formula, so none was compared."], "caution": "Some of these results are doubtful; see the notes after them.", "values": {"formation_energy_eV_per_atom": -2.086, "energy_above_hull_meV_per_atom": 119, "cohesive_energy_eV_per_atom": 3.59, "band_gap_eV": 1.02, "gap_is_direct": false, "least_direct_gap_eV": 1.17, "density_g_per_cm3": 5.35, "volume_Å3_per_atom": 16.45, "magnetic_order": "none", "dimensions_of_bonding": 3, "is_polar": false, "nearest_neighbours_Å": {"Zn–F": 1.87, "In–F": 2.39}, "neighbours": {"Zn": "4 F (1 at 1.87, 1 at 1.91 and 2 at 1.96 Å) [ZnF₄, with angles of 85, 107, 108 and 123°]", "In1": "3 F (1 at 2.43 and 2 at 2.54 Å) [distorted InF₃ trigonal pyramid; 3 more F at 2.94 to 2.96 Å]", "In2": "5 F (2 at 2.39, 1 at 2.44 and 2 at 2.65 Å)", "F1": "1 Zn at 1.91 Å and 1 In at 2.44 Å (Zn–F–In 119°)", "F2": "1 Zn at 1.87 Å and 1 In at 2.43 Å (Zn–F–In 105°)", "F3": "1 Zn at 1.96 Å and 3 In (1 at 2.39, 1 at 2.54 and 1 at 2.65 Å)"}, "shortest_distances_of_other_pairs_Å": {"In–In": 3.34, "Zn–In": 3.4}, "lowest_mixture_of_other_formulas": [{"formula": "ZnF2", "space_group": "P4_2/mnm", "share_of_atoms": 0.429, "formation_energy_eV_per_atom": -2.619, "structure_is_from": "the Materials Project"}, {"formula": "InF3", "space_group": "Pnma", "share_of_atoms": 0.381, "formation_energy_eV_per_atom": -2.841, "structure_is_by_analogy": true}, {"formula": "In", "share_of_atoms": 0.191}], "energy_above_that_mixture_meV_per_atom": 119}, "structure": {"cell": {"a": 4.983, "b": 5.566, "c": 8.356, "beta": 96.6}, "sites": [["Zn", "2e", 0.0731, 0.25, 0.1862], ["In", "2e", 0.3888, 0.25, 0.8413], ["In", "2e", 0.6832, 0.25, 0.4948], ["F", "2e", 0.4591, 0.25, 0.22], ["F", "2e", 0.969, 0.25, 0.9643], ["F", "4f", 0.0543, 0.5117, 0.6674]], "relaxed_in": "r²SCAN+rVV10", "before_relaxation": {"source": "a calculated one from the Alexandria database", "space_group": "P2_1/m", "cell": {"a": 5.41, "b": 6.101, "c": 8.648, "beta": 96.93}, "sites": [["Zn", "2e", 0.0638, 0.25, 0.1923], ["In", "2e", 0.35, 0.25, 0.8457], ["In", "2e", 0.6775, 0.25, 0.4773], ["F", "2e", 0.422, 0.25, 0.2337], ["F", "2e", 0.98, 0.25, 0.972], ["F", "4f", 0.0844, 0.523, 0.6823]]}}, "notes_on_the_results": {"notes": ["DFT reaches this structure both by itself and after a learned potential has taken the relaxation's first steps. No distortion of lower symmetry was looked for, except any that an order of spins or orbitals brings, so the crystal may be unstable against one.", "Through its 4 F, Zn shares an edge with 1 In, and corners with 6 In. Through its 3 F, In1 shares an edge with 1 In, and corners with 3 Zn and 2 In (In–F–In 106°). Through its 5 F, In2 shares edges with 1 Zn and 3 In, and corners with 3 Zn and 2 In (In–F–In 106°).", "The crystal's strongest bonds, judged by their lengths, formed layers before its relaxation, and now form a three-dimensional network. A bond that joins them, In–F, has shortened from 3.13 to 2.65 Å.", "The InF₃ in the mixture lies 9 meV per atom below a measured form, which is in space group R-3c (COD 1535574).", "No moments survive from a start with parallel spins.", "The band gap is indirect, from Γ to a point near k = (0, 0.35, 0). The least direct gap lies at Γ. Here k is in the reciprocal axes of the conventional cell.", "At its size, the gap in r²SCAN+rVV10 is typically 20 to 40% too narrow, by our tests, and can be under half the real one."]}, "run_times": {"relaxation_and_ground_state": ["The learned potential PET-MAD, first guess at the structure, which DFT may not use (14 atoms): 14 s on 4 vCPUs (AMD EPYC).", "r²SCAN+rVV10 single point, 2 runs (14 atoms, 36 k-points, spin-polarised): 16 to 20 s each on 4 vCPUs (AMD EPYC).", "r²SCAN+rVV10 relaxation, 5 runs (14 atoms): from 9 s (30 k-points, 8 steps) to 25 s (36 k-points, 20 steps) on 16 vCPUs (AMD EPYC), summing to 72 s.", "r²SCAN+rVV10 single point with band energies, 2 runs (14 atoms, 40 k-points): 6 s (bands at 35 k-points) and 10 s (bands at 96 k-points) on 16 vCPUs (AMD EPYC).", "r²SCAN+rVV10 single point with band energies, 2 runs (14 atoms, 40 k-points): 12 s (bands at 23 k-points) and 15 s (bands at 8 k-points) on 4 vCPUs (AMD EPYC).", "Together these used 29 vCPU-minutes."]}}